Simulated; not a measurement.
{"material": "amorphous SiO₂/largely crystalline HfO₂ with an oxide layer of 75% Ta and 25% Gd", "family": "dipole layers between amorphous silica and largely crystalline hafnia", "design": {"dopant": "Gd", "codopant": "Ta", "share": 75}, "added_cations_1e14_per_cm2": {"Gd": 1.81, "Ta": 5.44}, "method": "Learned potentials made this structure. NEP89 quenched the two films, and PET-MAD relaxed them, and then, with every mass set to 25 u, melted the middle of the stack at 5000 K, held it at 3200 K for 4.5 ps, cooled it to 1400 K in 9 ps and then to 100 K, and relaxed it. r²SCAN in VASP at 420 eV (PAW, Γ point, dipole correction) then relaxed it for up to 12 steps, towards 0.12 eV/Å. Atoms tagged 0 stayed where the potentials put them, and those tagged 2 moved as one body. A threshold shift is the vacuum step of a blank, which is the same stack with a layer of HfO₂, less this stack's. The learned potential is poor for open 4f shells, so it melted Y in place of Gd, and only the DFT relaxation tells the two apart. There Gd is trivalent, with its 4f electrons held in the core, so their levels are left out of the gap. Our DFT code has no PAW file of Eu, Gd or Yb with 4f in the core, so VASP calculated these cells. The undoped ones are our DFT code's.", "check_against_measurements": "This method missed its check: for six elements, differences between mean shifts were 0.32 V off, where 0.25 was allowed and predicting no change gives 0.44. That supports a large change's direction, and not its size. The other quantities are unchecked. Measured with Gd alone, in other stacks: about −0.35 V from a cap of unknown dose, though +0.11 V without the gate's silicon overlayer (Caraveo-Frescas et al., Applied Physics Letters, 2012).", "limits": "There is no silicon channel, gate metal or fixed charge, and the layer was put at the interface by hand. The potentials have no explicit long-range electrostatics. PET-MAD's energies favour large dipoles more than r²SCAN's do, so it probably exaggerates differences between layers. The slab's free faces can set its gap. The melt's height is fixed by an assumed volume for each oxide, which the added thickness mostly repeats.", "note": "This is one small glass. Its step scatters from glass to glass by 0.6 to 1.2 V, depending on the layer, so only the mean of many is a prediction. A state's shares are of its weight inside VASP's PAW spheres, and another division would give other shares.", "zero_of_the_shifts": "The blank only adds HfO₂ to HfO₂, which should shift nothing, yet its vacuum step lies 0.26 ± 0.05 V from that of the stack with no layer, for an unknown cause. So the zero of these shifts is unsure by about that much, and those from the blank were mostly more negative than the measured ones. This layer's mean shift is negative from the blank and positive from the stack with no layer, so the calculation doesn't show which way it moves a threshold.", "threshold_shift_of_all_cells_V": {"mean": -0.2, "standard_error": 0.069, "cells": 125, "mean_from_the_stack_with_no_layer": 0.067}, "r2SCAN": {"vacuum_step_hafnia_less_silica_eV": -2.042, "slab_gap_eV": 3.814, "highest_filled_state_shares": {"Si": 0.0, "O": 0.97, "Hf": 0.01, "Gd": 0.01, "Ta": 0.01}, "lowest_empty_state_shares": {"Si": 0.0, "O": 0.15, "Hf": 0.13, "Gd": 0.01, "Ta": 0.71}, "threshold_shift_V": 0.416, "largest_force_left_eV_per_angstrom": 0.094, "dopants": {"Gd": {"effective_coordination_number": 3.85, "oxygen_bond_angstrom": 2.221, "share_of_its_oxygens_on_Si": 0.12, "share_of_its_oxygens_on_Hf": 0.38}, "Ta": {"effective_coordination_number": 4.9, "oxygen_bond_angstrom": 1.933, "share_of_its_oxygens_on_Si": 0.27, "share_of_its_oxygens_on_Hf": 0.42}}, "Si_O_Si_bridges": 43, "oxygens_on_one_Si": 10, "O_O_bonds": 0}, "structure_from_the_learned_potentials": {"cell_angstrom": [10.5, 10.5, 30.0], "elements": "Si Si O O Si O O Si O Si Si Si O O O O Si Si O O O O Si O O O O O Si O Si O O O O O Si O Si O Si O O O O O O O O O Si O Si Si Si Si O Si O O O O O Si Si O O O O O O Si O O O O O O Hf O O O O O Hf O O Hf O Hf O O Hf O O O Hf Hf O Hf Hf O O Hf O O O O Hf Hf O Hf Hf Hf O O O O Hf O O O O O O O Hf O Hf Hf O O Hf O O O O Hf Hf Hf O Hf O O O O Gd O O O O Ta O O O Gd Ta O O O Ta O Ta O Ta O Ta O O O", "tags": "10011110111001011101001010100101101010011100011111101000111000010011101011221221211222222111112112122221121222212121111222111111212221212121112211111111111111111111111111", "positions_angstrom": [[6.255, 3.677, 13.565], [10.06, 7.42, 6.46], [2.42, 7.739, 7.599], [3.733, 8.059, 9.883], [8.322, 2.602, 11.619], [0.544, 3.494, 9.561], [6.206, 5.692, 10.167], [6.4, 3.985, 7.007], [5.914, 10.205, 10.885], [2.757, 1.911, 11.82], [5.003, 0.069, 12.177], [7.18, 6.887, 6.154], [9.618, 8.591, 7.512], [4.342, 1.529, 11.737], [2.889, 2.609, 8.523], [0.846, 9.456, 10.17], [0.529, 3.702, 11.175], [7.574, 4.997, 9.653], [6.654, 5.325, 6.064], [0.041, 5.209, 11.567], [2.307, 5.9, 5.803], [6.117, 7.909, 5.423], [5.005, 5.201, 11.142], [0.992, 3.598, 6.997], [4.082, 4.319, 10.157], [8.722, 7.001, 5.594], [9.972, 7.838, 11.508], [6.251, 1.048, 8.57], [8.091, 9.01, 7.877], [5.44, 2.836, 14.718], [3.432, 8.661, 8.449], [2.38, 1.352, 13.251], [2.034, 3.386, 11.732], [0.709, 1.144, 8.444], [5.376, 4.144, 12.3], [4.889, 4.062, 7.576], [9.404, 6.357, 11.329], [2.571, 5.163, 8.277], [4.986, 8.916, 6.048], [2.01, 7.679, 11.814], [1.59, 0.169, 9.414], [8.205, 6.384, 12.452], [0.806, 8.001, 5.556], [0.138, 6.085, 7.221], [6.625, 2.439, 6.426], [5.701, 0.118, 13.604], [7.933, 1.3, 10.754], [6.719, 5.027, 14.286], [9.93, 2.672, 11.844], [8.755, 6.098, 9.85], [3.569, 7.885, 11.472], [2.778, 10.134, 8.442], [0.791, 8.738, 11.644], [1.266, 2.675, 8.332], [3.678, 4.028, 8.643], [6.469, 0.862, 6.946], [4.358, 6.515, 11.835], [1.572, 2.493, 16.673], [7.902, 3.856, 10.728], [7.447, 4.266, 8.206], [7.717, 10.283, 6.89], [4.834, 8.659, 7.655], [3.55, 8.438, 5.362], [6.982, 0.326, 9.876], [1.484, 5.181, 7.051], [7.299, 7.582, 7.64], [2.081, 1.074, 10.634], [7.887, 9.577, 9.362], [7.517, 2.746, 13.045], [5.354, 0.035, 6.021], [3.987, 9.263, 12.211], [2.321, 7.546, 5.984], [5.985, 7.734, 14.356], [10.269, 4.045, 20.367], [3.596, 4.283, 24.587], [6.042, 7.777, 24.635], [7.666, 0.841, 20.997], [6.361, 6.026, 22.823], [7.478, 0.778, 23.103], [2.804, 5.92, 18.934], [3.641, 6.022, 22.627], [0.128, 6.023, 18.888], [2.602, 7.735, 20.949], [8.895, 9.525, 22.626], [7.479, 4.277, 23.109], [8.849, 7.778, 24.584], [3.595, 0.778, 24.578], [2.23, 7.775, 23.104], [6.037, 0.773, 24.628], [1.257, 0.636, 19.243], [2.308, 2.483, 19.265], [10.409, 9.527, 18.641], [9.118, 9.463, 20.441], [5.108, 2.647, 18.833], [8.843, 0.78, 24.579], [5.125, 7.785, 20.563], [6.304, 0.756, 19.144], [10.143, 6.025, 24.212], [7.82, 2.371, 18.929], [2.23, 4.277, 23.109], [4.895, 9.523, 24.206], [6.36, 2.528, 22.82], [1.115, 9.526, 22.825], [9.235, 6.086, 20.542], [1.564, 4.036, 17.153], [6.04, 4.272, 24.638], [0.384, 9.771, 15.696], [8.889, 2.531, 22.626], [4.892, 6.024, 24.214], [2.227, 0.777, 23.107], [3.64, 2.533, 22.628], [3.985, 6.08, 20.613], [7.482, 7.775, 23.108], [1.392, 4.338, 19.136], [1.111, 6.025, 22.818], [5.355, 7.693, 17.054], [4.964, 0.811, 20.646], [7.82, 7.696, 20.835], [8.99, 2.474, 20.598], [8.847, 4.283, 24.584], [3.643, 9.523, 22.622], [1.11, 2.526, 22.817], [6.625, 3.778, 17.132], [3.195, 2.107, 16.67], [7.739, 4.218, 20.945], [10.218, 0.829, 20.513], [1.187, 7.87, 18.589], [10.336, 7.814, 20.514], [10.142, 9.525, 24.214], [6.496, 4.219, 19.225], [0.792, 7.773, 24.634], [0.786, 0.777, 24.636], [4.892, 2.526, 24.213], [2.471, 0.68, 20.993], [0.79, 4.273, 24.635], [2.458, 9.515, 18.965], [3.599, 7.776, 24.577], [3.842, 9.448, 20.486], [10.141, 2.526, 24.211], [6.475, 7.954, 18.885], [2.509, 4.371, 20.966], [3.839, 2.554, 20.55], [6.366, 9.524, 22.815], [8.889, 6.028, 22.626], [5.882, 1.095, 16.931], [0.803, 9.709, 12.941], [8.453, 2.403, 16.8], [9.454, 4.2, 17.323], [8.056, 7.806, 17.452], [4.214, 4.734, 16.486], [8.669, 5.974, 15.523], [9.173, 6.043, 17.302], [0.985, 1.885, 15.29], [5.346, 5.943, 18.852], [5.189, 9.577, 18.826], [5.26, 9.579, 15.383], [5.0, 2.802, 16.565], [2.563, 7.464, 17.037], [5.06, 4.269, 20.734], [3.133, 9.93, 15.12], [1.59, 0.149, 14.468], [8.528, 8.45, 14.77], [7.525, 6.774, 14.178], [10.476, 7.478, 16.944], [4.024, 6.37, 17.329], [7.643, 9.673, 19.115], [9.26, 9.105, 16.343], [8.419, 0.224, 16.593], [0.499, 1.731, 17.72], [7.967, 5.807, 18.925]]}, "structure_after_r2SCAN": {"cell_angstrom": [10.5, 10.5, 30.0], "elements": "Si Si O O Si O O Si O Si Si Si O O O O Si Si O O O O Si O O O O O Si O Si O O O O O Si O Si O Si O O O O O O O O O Si O Si Si Si Si O Si O O O O O Si Si O O O O O O Si O O O O O O Hf O O O O O Hf O O Hf O Hf O O Hf O O O Hf Hf O Hf Hf O O Hf O O O O Hf Hf O Hf Hf Hf O O O O Hf O O O O O O O Hf O Hf Hf O O Hf O O O O Hf Hf Hf O Hf O O O O Gd O O O O Ta O O O Gd Ta O O O Ta O Ta O Ta O Ta O O O", "tags": "10011110111001011101001010100101101010011100011111101000111000010011101011221221211222222111112112122221121222212121111222111111212221212121112211111111111111111111111111", "positions_angstrom": [[6.204, 3.474, 13.58], [10.06, 7.42, 6.46], [2.42, 7.739, 7.599], [3.732, 8.026, 9.87], [8.313, 2.497, 11.62], [0.58, 3.46, 9.6], [6.205, 5.609, 10.235], [6.4, 3.985, 7.007], [5.844, 10.153, 10.85], [2.72, 1.764, 11.91], [4.993, -0.063, 12.199], [7.18, 6.887, 6.154], [9.618, 8.591, 7.512], [4.313, 1.416, 11.872], [2.889, 2.609, 8.523], [0.794, 9.41, 10.105], [0.548, 3.602, 11.217], [7.556, 4.91, 9.683], [6.654, 5.325, 6.064], [0.081, 5.113, 11.6], [2.307, 5.9, 5.803], [6.117, 7.909, 5.423], [4.982, 5.111, 11.181], [0.992, 3.598, 6.997], [4.061, 4.262, 10.171], [8.722, 7.001, 5.594], [9.909, 7.724, 11.431], [6.251, 1.048, 8.57], [8.091, 9.01, 7.877], [5.416, 2.5, 14.653], [3.432, 8.661, 8.449], [2.304, 1.141, 13.313], [2.023, 3.248, 11.828], [0.709, 1.144, 8.444], [5.347, 4.043, 12.337], [4.889, 4.062, 7.576], [9.415, 6.214, 11.338], [2.571, 5.163, 8.277], [4.986, 8.916, 6.048], [1.96, 7.614, 11.738], [1.57, 0.144, 9.402], [8.268, 6.138, 12.51], [0.806, 8.001, 5.556], [0.138, 6.085, 7.221], [6.625, 2.439, 6.426], [5.736, -0.108, 13.609], [7.914, 1.192, 10.78], [6.637, 4.771, 14.412], [9.921, 2.574, 11.843], [8.761, 5.972, 9.868], [3.532, 7.798, 11.444], [2.778, 10.134, 8.442], [0.715, 8.632, 11.538], [1.266, 2.675, 8.332], [3.678, 4.028, 8.643], [6.469, 0.862, 6.946], [4.294, 6.423, 11.832], [1.549, 1.967, 16.693], [7.873, 3.737, 10.724], [7.447, 4.266, 8.206], [7.717, 10.283, 6.89], [4.834, 8.659, 7.655], [3.55, 8.438, 5.362], [6.941, 0.277, 9.873], [1.484, 5.181, 7.051], [7.299, 7.582, 7.64], [2.083, 0.981, 10.664], [7.86, 9.542, 9.364], [7.502, 2.612, 13.043], [5.354, 0.035, 6.021], [3.961, 9.149, 12.222], [2.321, 7.546, 5.984], [6.045, 7.467, 14.256], [10.291, 3.379, 20.354], [3.641, 3.63, 24.546], [6.087, 7.124, 24.594], [7.7, 0.214, 20.969], [6.406, 5.372, 22.782], [7.523, 0.124, 23.062], [2.936, 5.159, 18.942], [3.686, 5.369, 22.586], [0.211, 5.401, 18.944], [2.62, 7.082, 20.865], [8.94, 8.872, 22.585], [7.524, 3.623, 23.068], [8.894, 7.124, 24.543], [3.64, 0.125, 24.537], [2.275, 7.121, 23.064], [6.082, 0.12, 24.587], [1.282, 0.059, 19.274], [2.356, 1.859, 19.275], [10.401, 8.922, 18.627], [9.104, 8.844, 20.436], [5.113, 2.05, 18.78], [8.888, 0.126, 24.538], [5.14, 7.204, 20.499], [6.324, 0.154, 19.046], [10.188, 5.372, 24.171], [7.811, 1.792, 18.892], [2.275, 3.623, 23.068], [4.94, 8.87, 24.166], [6.405, 1.874, 22.78], [1.16, 8.873, 22.784], [9.259, 5.443, 20.514], [1.579, 3.488, 17.21], [6.086, 3.619, 24.598], [0.391, 9.338, 15.7], [8.934, 1.877, 22.586], [4.937, 5.371, 24.174], [2.272, 0.124, 23.066], [3.685, 1.88, 22.587], [4.062, 5.45, 20.592], [7.526, 7.122, 23.068], [1.434, 3.718, 19.178], [1.156, 5.372, 22.777], [5.428, 7.064, 17.007], [5.012, 0.192, 20.57], [7.856, 7.039, 20.826], [8.989, 1.84, 20.56], [8.892, 3.63, 24.544], [3.688, 8.87, 22.581], [1.155, 1.873, 22.776], [6.603, 3.237, 17.107], [3.162, 1.555, 16.578], [7.767, 3.573, 20.934], [10.227, 0.202, 20.504], [1.209, 7.279, 18.709], [10.341, 7.219, 20.499], [10.187, 8.872, 24.173], [6.541, 3.598, 19.195], [0.837, 7.12, 24.594], [0.831, 0.124, 24.595], [4.937, 1.873, 24.173], [2.526, 0.055, 20.984], [0.835, 3.62, 24.594], [2.449, 8.939, 18.99], [3.644, 7.123, 24.536], [3.884, 8.857, 20.435], [10.186, 1.873, 24.171], [6.468, 7.363, 18.815], [2.561, 3.723, 20.975], [3.901, 1.94, 20.518], [6.411, 8.871, 22.774], [8.934, 5.374, 22.585], [5.899, 0.578, 16.807], [0.648, 9.566, 12.866], [8.42, 1.876, 16.657], [9.5, 3.6, 17.263], [8.151, 7.184, 17.576], [4.174, 4.157, 16.428], [8.736, 5.491, 15.515], [9.26, 5.464, 17.279], [0.813, 1.477, 15.328], [5.428, 5.356, 18.84], [5.181, 9.0, 18.724], [5.209, 9.217, 15.31], [4.976, 2.292, 16.489], [2.62, 6.89, 17.206], [5.114, 3.646, 20.703], [3.057, 9.517, 14.975], [1.509, -0.183, 14.416], [8.565, 8.003, 14.987], [7.571, 6.458, 14.229], [10.575, 6.912, 17.005], [4.073, 5.762, 17.341], [7.604, 9.055, 19.152], [9.397, 8.624, 16.554], [8.47, -0.303, 16.846], [0.566, 1.131, 17.754], [8.051, 5.091, 18.908]]}, "run_times": ["melt and quench of 2 cells with the learned potential PET-MAD, 64 runs (170 atoms): 2,797 to 6,468 s each on 4 vCPUs (AMD EPYC, Intel Xeon).", "r²SCAN relaxation in VASP, 127 runs (170 atoms): 1,144 to 11,300 s each on 16 vCPUs (AMD EPYC, Intel Xeon).", "HSE06 single point in VASP, 4 runs (170 atoms): 1,618 to 2,633 s each on 16 vCPUs (AMD EPYC)."]}